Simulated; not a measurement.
{"formula": "Al2VCl8", "space_group": "C2/c", "property": "lattice thermal conductivity", "of": {"temperature_K": 300}, "method": {"name": "the phonons' Boltzmann equation with three-phonon, four-phonon and isotope scattering but none by spins, and wave-like tunnelling between branches, on forces from r²SCAN+U+rVV10", "program": "The DFT code, phono3py 4.13 and FourPhonon 1.3, with our own scripts for the force constants", "known_error": "In our test of r²SCAN+rVV10 near 300 K on 14 crystals of layers or chains, and none of molecules, it was typically a factor of 1.4 from the measured value, and mostly too high. None of those was a metal or a magnet, or held hydrogen."}, "notes": ["The crystal is taken as perfectly ordered, and any mixing of its elements on one kind of site, as in a solid solution, would usually lower the conductivity, and greatly if their masses differ widely.", "The conductivity is a mean over directions, for the perfect lattice as it is at 0 K, whether or not that survives to this temperature.", "The force constants were fitted to the forces in 70 randomly displaced supercells, with Born charges found by perturbation theory with PBEsol+U, on the crystal as relaxed in that, with a U of 2.4 eV on V.", "The forces are those of the antiferromagnetic state that was calculated, at 0 K. Heat that the spins carry is left out, and so is their scattering of phonons. That scattering would lower the lattice's part, above all where the spins are disordered. In our test at 300 K, MnF₂, MnO and MnTe, and NiO and Fe₂O₃ with a U, came out at 0.7 to 1.4 times their measured conductivities, but Cr₂O₃ at 3.4 times.", "The strongest bonds set the cubic forces' share, which says little of a loosely held atom.", "The carriers' medians are weighted by the heat that each mode carries, and that of the free path needn't be the product of the other two. These medians follow whichever modes still carry the heat, so more scattering can raise them.", "Branches are counted from the lowest at each wavevector.", "The phonons' mesh has 270 wavevectors, and a listed mode's share of the heat is that of all its equivalent wavevectors together. The modes nearest Γ also stand for the longer waves that the mesh misses, so their shares, and those of the lowest frequencies, depend on the mesh. The four-phonon rates are sampled at random, so the lifetime and share of a mode that is scattered mostly that way can be far off.", "Tunnelling between branches is in the conductivity, and is left out of the shares of the heat and of the medians.", "An element's sites are numbered in the order in which the structure lists them.", "The heat capacity and the diffusivity too are the vibrations' alone.", "Wavevectors q are in the reciprocal axes of the conventional cell.", "The remaining notes are on the crystal's structure and ground state.", "In our tests on five chlorides and bromides, the gap in r²SCAN with a U was up to 1.5 eV too narrow.", "r²SCAN+U+rVV10 can choose the wrong magnetic order, or give one to a crystal that really has none."], "caution": "Some of these results are doubtful; see the notes after them.", "values": {"conductivity_W_per_m_K": 0.83, "conductivity_by_axis_W_per_m_K": {"a": null, "b": null, "c": 1.6}, "principal_conductivities_W_per_m_K": [null, null, 1.6], "isotopically_pure_conductivity_W_per_m_K": 0.84, "conductivity_in_100_nm_grains_W_per_m_K": 0.73, "frequency_below_which_heat_is_carried_in_100_nm_grains_cm-1": {"50%": 38, "90%": 188}, "percent_of_heat_by_the_lowest_three_branches_in_100_nm_grains": 58, "lattice_thermal_diffusivity_mm2_per_s": 0.56, "isochoric_heat_capacity_MJ_per_m3_K": 1.47, "heat_carriers": {"median_free_path_nm": 9.4, "median_speed_km_per_s": 1.8, "median_lifetime_ps": 4.8, "percent_of_heat_capacity_that_carries_half_the_heat": 1.2}, "frequency_below_which_heat_is_carried_cm-1": {"50%": 33, "90%": 159}, "percent_of_heat_by_frequency_cm-1": {"0 to 50": 68, "50 to 100": 15, "100 to 150": 6, "150 to 200": 2, "200 to 250": 3, "250 to 300": 1, "over 300": 5}, "percent_of_heat_by_branch": {"1": 18, "2": 20, "3": 25, "4": 4, "5": 8, "6": 1, "7 to 66": 23}, "modes_that_carry_the_most_heat": [{"branch": 3, "at": "q = (1/3, 0, −1/5)", "equivalent_wavevectors": 2, "frequency_cm-1": 27, "speed_km_per_s": 4.0, "lifetime_ps": 14, "percent_of_heat": 3.8}, {"branch": 3, "at": "q = (0, 0, 1/5)", "equivalent_wavevectors": 2, "frequency_cm-1": 26, "speed_km_per_s": 3.6, "lifetime_ps": 14, "percent_of_heat": 3.3}, {"branch": 3, "at": "q = (1/3, 1/9, −1/5)", "equivalent_wavevectors": 4, "frequency_cm-1": 31, "speed_km_per_s": 3.7, "lifetime_ps": 8.5, "percent_of_heat": 3.0}, {"branch": 3, "at": "q = (0, 1/9, 1/5)", "equivalent_wavevectors": 4, "frequency_cm-1": 29, "speed_km_per_s": 3.4, "lifetime_ps": 8.7, "percent_of_heat": 2.8}, {"branch": 2, "at": "q = (0, 1/9, 0)", "equivalent_wavevectors": 2, "frequency_cm-1": 11, "speed_km_per_s": 2.2, "lifetime_ps": 46, "percent_of_heat": 2.2}, {"branch": 3, "at": "q = (0, 1/9, 0)", "equivalent_wavevectors": 2, "frequency_cm-1": 12, "speed_km_per_s": 2.3, "lifetime_ps": 31, "percent_of_heat": 1.7}, {"branch": 1, "at": "q = (1/3, 1/9, −1/5)", "equivalent_wavevectors": 4, "frequency_cm-1": 13, "speed_km_per_s": 1.9, "lifetime_ps": 19, "percent_of_heat": 1.7}, {"branch": 1, "at": "q = (0, 1/9, 1/5)", "equivalent_wavevectors": 4, "frequency_cm-1": 16, "speed_km_per_s": 2.0, "lifetime_ps": 14, "percent_of_heat": 1.5}], "heat_capacity_weighted_anharmonic_linewidth_percent_of_frequency": 2.8, "cubic_forces_at_classical_thermal_displacements_percent_of_harmonic": 20, "four_phonon_percent_of_heat_carrying_phonons_scattering": 18, "tunnelling_percent_of_conductivity": 19}, "structure": {"cell": {"a": 16.888, "b": 7.51, "c": 11.634, "beta": 131.62}, "sites": [["Al", "8f", 0.0897, 0.2549, 0.0351], ["V", "4e", 0, 1.0091, 0.25], ["Cl", "8f", 0.0703, 0.2282, 0.6873], ["Cl", "8f", 0.0884, 0.251, 0.2203], ["Cl", "8f", 0.1598, 0.015, 0.03], ["Cl", "8f", 0.164, 0.4888, 0.0511]], "relaxed_in": "r²SCAN+U+rVV10 (U = 1 eV on V)", "starting_structure": "a calculated one from the Materials Project"}, "ground_state": {"method": "r²SCAN+U+rVV10", "program": "dft", "energy_above_hull_meV_per_atom": 24, "magnetic_order": "antiferromagnetic", "kind_of_order_is_decided_in_this_method": false}, "notes_on_the_results": {"notes": ["The direction of the lowest principal value lies 1° from the normal to b and c.", "The lowest value by direction isn't settled, since much of it is tunnelling between modes, which this method overestimates across weakly bound layers or chains. So only the highest counts as a value. The middle principal value, 0.50, may be too high, since 22% of it is tunnelling between modes, which this method overestimates across weakly bound chains or molecules.", "The conductivity would be 21% higher without four-phonon scattering, and 1% lower in the relaxation-time approximation.", "Our own correction for the longest sound waves, which phono3py's mesh samples poorly, gives 11% of the conductivity.", "The grains' walls are taken to scatter every phonon. The conductivity in grains includes 0.16 W/(m K) of tunnelling, which was calculated again with the walls' scattering added to the modes' widths.", "Tunnelling isn't calculated again for the mean values without four-phonon scattering and with one isotope of each element, but is held at 0.16 W/(m K).", "By the fitted force constants, the lowest optical mode at Γ is 54 cm⁻¹, with 80% of its kinetic energy on Cl (31% on Cl3 and 29% on Cl4) and 17% on V; and the lowest mode of the waves that double the cell, at the zone-boundary point q = (1, 0, 0), is 23 cm⁻¹, moving the atoms mostly along b, with 73% of its kinetic energy on Cl (20% on Cl3 and 19% on Cl4), 14% on Al and 13% on V. Under 40 cm⁻¹ the fit can be off by tens of cm⁻¹, and can hide a weak instability. A mode can be low because its atoms are heavy, so these shares needn't show which atom is held most loosely.", "A separate calculation of its harmonic spectrum, by frozen waves, found no imaginary mode at its own wavevectors.", "The remaining notes are on the crystal's structure and ground state.", "The magnetic order is undecided, since the lowest states are too close to rank with confidence.", "The gap depends on the order: in r²SCAN+U+rVV10 and on the same k-points, another state, with a net moment of 3.0 μB per formula unit, has a gap that is 0.07 eV narrower."]}, "run_times": {"this_property": ["Drawing of randomly displaced supercells: 2 s on 4 vCPUs (Intel Xeon).", "r²SCAN+U+rVV10 single point, 74 runs (spin-polarised): from 12 s (88 atoms, 2 k-points) to 54 s (110 atoms, 4 k-points) on 16 vCPUs (AMD EPYC), summing to 32 min.", "PBEsol+U single point (22 atoms, 18 k-points, spin-polarised): 24 s on 4 vCPUs (AMD EPYC).", "PBEsol+U relaxation, 3 runs (22 atoms, spin-polarised): from 14 s (18 k-points, 2 steps) to 30 s (18 k-points, 9 steps) on 16 vCPUs (AMD EPYC), summing to 73 s.", "PBEsol+U single point with band energies, 2 runs (22 atoms, 72 k-points, spin-polarised): 46 s (bands at 38 k-points) and 62 s (bands at 60 k-points) on 16 vCPUs.", "PBEsol+U DFPT permittivity and Born charges with their ground state (22 atoms, 18 k-points, further k-points of its own for the field's response, spin-polarised): 50 s on 16 vCPUs (AMD EPYC).", "phono3py and FourPhonon, phonon Boltzmann transport with three-phonon scattering and randomly sampled four-phonon processes, after a fit of force constants to given forces (22 atoms, 270 three-phonon q-points): 6.5 min on 16 vCPUs (AMD EPYC).", "Together these used 11 vCPU-hours."]}}